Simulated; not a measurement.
{"formula": "Ba2PdSi", "space_group": "R3m", "property": "electric field gradients and quadrupole couplings", "method": {"name": "r²SCAN+rVV10", "program": "our DFT code", "known_error": "In our tests on 74 crystals, 83 quadrupole couplings of various elements lay typically 10% from the measured ones, and within 25% four times in five, though small ones can be far off."}, "notes": ["The gradients are for atoms at rest. Vzz is the tensor's principal value of largest size. A coupling is the size of eQVzz/h, for the isotope's tabulated quadrupole moment Q (Stone, IAEA, INDC(NDS)-0833, 2021). A site's number counts its element's sites in the structure's order.", "The gradient at Pd is what is left of large parts that cancel. In our repeats of gradients over 0.3 × 10²¹ V/m² that passed our other checks, our DFT code's and VASP's sizes differed by over a quarter at 3 of 36 sites of Pd and 12 of 55 of Pt."], "caution": "Some of these results are doubtful; see the notes after them.", "values": {"sites": {"Ba1": {"Vzz_1e21_V_per_m2": -4.43, "asymmetry": 0.0, "Vzz_axis": "along c", "isotope": "137Ba", "quadrupole_coupling_size_MHz": 25.3, "highest_NQR_line_MHz": 12.6}, "Ba2": {"Vzz_1e21_V_per_m2": -4.43, "asymmetry": 0.0, "Vzz_axis": "along c", "isotope": "137Ba", "quadrupole_coupling_size_MHz": 25.3, "highest_NQR_line_MHz": 12.6}, "Pd": {"Vzz_1e21_V_per_m2": 12.1, "asymmetry": 0.0, "isotope": "105Pd", "quadrupole_coupling_size_MHz": 194, "highest_NQR_line_MHz": 58.2}, "Si": {"Vzz_1e21_V_per_m2": -1.75, "asymmetry": 0.0}}}, "structure": {"cell": {"a": 4.405, "c": 26.588}, "sites": [["Ba", "3a", 0, 0, 0], ["Ba", "3a", 0, 0, 0.16], ["Pd", "3a", 0, 0, 0.4133], ["Si", "3a", 0, 0, 0.7467]], "relaxed_in": "r²SCAN+rVV10", "starting_structure": "a calculated one from the Alexandria database"}, "ground_state": {"method": "r²SCAN+rVV10", "program": "our DFT code", "energy_above_hull_meV_per_atom": 40, "magnetic_order": "none"}, "notes_on_the_results": {"notes": ["At Pd and Si, a coarser mesh of k-points may change the gradient by up to a quarter, or by 0.04 × 10²¹ V/m² where it is small.", "The remaining notes are on the crystal's structure and ground state.", "The crystal's relaxation began in space group Cm with 4 atoms in the primitive cell, and ended within 0.03 Å of the higher symmetry of space group R3m."]}, "run_times": {"this_property": ["Our DFT code, r²SCAN+rVV10 single point with electric field gradients, 2 runs (4 atoms): 35 s (2,888 k-points) and 56 s (6,875 k-points) on 16 vCPUs (AMD EPYC)."]}}